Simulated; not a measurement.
{"step": "O–H → H on another O, sought towards the channel's middle, in a cell of charge +1", "site": "one of the stack's own O atoms", "place": "0.4 Å into the amorphous SiO₂ from interface 1, β-Ga₂O₃(-201) under amorphous SiO₂", "stack": "amorphous SiO₂ on β-Ga₂O₃(-201)", "series": ["a proton's hop in amorphous SiO₂, towards the channel's middle, in a stack of amorphous SiO₂ on β-Ga₂O₃(-201), by its depth at interface 1, β-Ga₂O₃(-201) under amorphous SiO₂"], "model": "The clean cell has 249 atoms and is 10.6 × 10.6 Å in the plane. It repeats 14 Å of β-Ga₂O₃ and 13 Å of amorphous SiO₂, with no vacuum. The periodic stack has 14 Å of β-Ga₂O₃(-201), at its own lattice, and 13 Å of amorphous SiO₂, with two abrupt interfaces and no hydrogen. The glass was melted and quenched between the crystal's faces, with springs to keep the crystal whole, on the learned potential NEP89, and then annealed on the learned potential PET-MAD, while a restraint kept the layers from polarising along the normal. This one was chosen from 8 that r²SCAN relaxed, by their energies, gaps, built-in fields and odd coordinations. r²SCAN aged it by keeping whichever of 210 local disturbances lowered it, and relaxed its atoms and its period. In r²SCAN its highest filled orbital is a tail state, mostly on one O atom. It is one model of many possible local structures. In HSE06 the clean stack has filled states on O up to 0.4 eV over the crystal's valence edge, which can take a hole from a defect.", "method": "Plane-wave PAW DFT in our DFT code, with waves that fade out about a cutoff of 510 eV and end at 561, the one k-point (¼, ¼, ¼) and 0.01 eV of Gaussian smearing. A model of springs sketched routes for this step, with its possible partners and the sides from which they meet. A learned potential followed those, and proposed 2 routes. The meta-GGA r²SCAN took a single point at each one's top, and relaxed the ends of each, with all atoms free in a fixed lattice. It ran a climbing-image nudged elastic band of five inner images on 1 of them. The screened hybrid HSE06 then relaxed that route's ends and band again. The values in the double range-separated hybrid HISS are single points on HSE06's structures. A charge's periodic images are removed by this study's own solution of Komsa and Pasquarello's model for layered dielectrics. A band edge is the bulk's in the same functional, lined up by the potential in its layer. Every functional's start, top and end were solved with a search for lower electronic states. This is one step at one site of one model, and another mechanism can be lower. The energies have no vibrations, tunnelling or temperature.", "known_errors": "Against 10 measured activation energies of H₂'s reaction with dangling bonds and of the H's loss, with zero-point terms, HSE06 was 0.35 eV off on average (16% of their size). That missed our marks, but beat predicting no change between like cases. The others' mean misses were: HISS 0.36 eV (17%), r²SCAN 0.39 eV (18%). At the Si and Ge of a channel, its barriers counted from H₂ in the gas were on average 0.33 eV too low (21%), and its energies to free an H atom 0.48 eV too high (18%). Some of the measured barriers count from H₂ dissolved in the oxide, which could move that first error by 0.1 eV (6%) either way. Those are all in Si, SiGe, SiC or SiO₂, and no other material's, passivant's or step's energy was checked. In 162 cases drawn at random, a wider search from another seed found a top over 0.1 eV lower in r²SCAN for 11, by up to 1.05 eV (65% of its barrier). In 124 cases, VASP's r²SCAN barrier on the same structures differed by 0.01 eV on average (0.9%).", "notes": ["In r²SCAN another route's start, with the reactants placed otherwise, lies 0.11 eV under this one's, so the barrier from there is that much higher."], "conventions": "The reaction energy is the end's less the start's. Each is this route's own local minimum, with the reactants or the products side by side, and their lowest form can lie well under it. Atoms keep their numbers in the clean stack, but for added ones and the site's own H, which follow those, and z runs across the layers. Each near atom is given in one periodic image, so a bond may cross the cell's edge. An IAO charge is an atom's charge in our DFT code's intrinsic atomic orbitals. This thin cell's gap is wider than the bulk's, so it can hold a carrier on atoms that it would leave in a thick layer.", "bonds_in_HSE06": {"broken": ["Ga52–O138", "O185–H250"], "formed": ["O138–H250"]}, "barrier_eV": {"HSE06": 1.14, "HISS": 1.21, "r²SCAN": 1.13}, "reverse_barrier_eV": {"HSE06": 0.45, "HISS": 0.54, "r²SCAN": 0.41}, "reaction_energy_eV": {"HSE06": 0.7, "HISS": 0.68, "r²SCAN": 0.72}, "agreement_of_the_functionals": {"spread_of_the_barrier": "0.08 eV, or 7% of HSE06's barrier", "all_give_the_reaction_energy_one_sign": true}, "paths": {"HSE06": {"distance_along_it_angstrom": [0.0, 0.66, 1.33, 2.11, 2.82, 3.63, 4.4], "uncorrected_energy_eV": [0.0, 0.15, 0.4, 1.04, 1.16, 0.88, 0.73], "lengths_angstrom": {"Ga52–O138": [2.0, 1.99, 1.99, 2.04, 2.18, 2.39, 2.5], "O138–H250": [3.37, 2.99, 2.44, 1.7, 1.21, 0.96, 0.96], "O185–H250": [0.99, 0.97, 0.98, 0.97, 1.16, 1.91, 2.33]}}, "r²SCAN": {"distance_along_it_angstrom": [0.0, 0.64, 1.3, 2.04, 2.76, 3.57, 4.31], "uncorrected_energy_eV": [0.0, 0.15, 0.39, 1.01, 1.15, 0.89, 0.75], "lengths_angstrom": {"Ga52–O138": [2.0, 2.0, 1.99, 2.04, 2.17, 2.36, 2.46], "O138–H250": [3.38, 3.0, 2.45, 1.75, 1.21, 0.96, 0.97], "O185–H250": [1.0, 0.98, 0.98, 0.98, 1.17, 1.92, 2.33]}}}, "hydrogen's_vibrations_in_r²SCAN": {"moving_atoms_with_all_others_held": ["H250"], "harmonic_modes_per_cm": {"start": [825, 1153, 3035], "top": [430, 1167, 1812], "end": [767, 1007, 3576]}, "note": "The top's unstable mode needs atoms that are held here, so it isn't among these, and the top's zero-point term keeps a mode too many.", "zero_point_energy_to_add_eV": {"barrier": {"H": -0.099, "D": -0.07}, "reverse_barrier": {"H": -0.12, "D": -0.085}, "reaction_energy": {"H": 0.021, "D": 0.015}}}, "rates": {"about": "Estimates as (kT/h) exp(−barrier/kT), with any zero-point term above, and with no entropy or tunnelling. They are for atoms that already lie as at that end, so the supply of a reactant isn't in them. A barrier under 0.15 eV has none, nor has a path with no top between its ends, or an end that is held or that lies over a dip. The isotope ratio is from the harmonic partition functions of the modes above. An error of 0.1 eV is a factor of 18 at 125 °C, and of 6 at 400 °C.", "forward at 125 °C": {"log10_per_second": {"HSE06": -0.3, "HISS": -1.1, "r²SCAN": -0.1}, "spread_in_decades": 1.0, "rate_over_that_with_D_for_every_moving_H": 2.1}, "forward at 400 °C": {"log10_per_second": {"HSE06": 5.4, "HISS": 4.8, "r²SCAN": 5.4}, "spread_in_decades": 0.6, "rate_over_that_with_D_for_every_moving_H": 1.5}, "reverse at 125 °C": {"log10_per_second": {"HSE06": 8.7, "HISS": 7.6, "r²SCAN": 9.2}, "spread_in_decades": 1.6, "rate_over_that_with_D_for_every_moving_H": 2.6}, "reverse at 400 °C": {"log10_per_second": {"HSE06": 10.7, "HISS": 10.0, "r²SCAN": 11.0}, "spread_in_decades": 1.0, "rate_over_that_with_D_for_every_moving_H": 1.7}}, "electrons_in_HSE06": {"gap of β-Ga₂O₃, eV": 4.19, "start": {"iao_charges": {"H250": 0.4, "O138": -0.79, "O185": -0.75}}, "top": {"iao_charges": {"H250": 0.35, "O138": -0.77, "O185": -0.8}}, "end": {"iao_charges": {"H250": 0.37, "O138": -0.68, "O185": -0.85}}}, "ends_in_HSE06": {"start": [{"atom": "H250", "bonds_angstrom": {"O185": 0.99}}, {"atom": "O138", "bonds_angstrom": {"Ga58": 1.856, "Ga53": 1.908, "Ga52": 2.003}, "bond_angles_degrees": [103.3, 121.5, 126.8]}, {"atom": "O185", "bonds_angstrom": {"H250": 0.99, "Si152": 1.714, "Ga57": 2.212}, "bond_angles_degrees": [114.5, 116.9, 124.3]}], "end": [{"atom": "H250", "bonds_angstrom": {"O138": 0.963}}, {"atom": "O138", "bonds_angstrom": {"H250": 0.963, "Ga53": 1.937, "Ga58": 1.965}, "bond_angles_degrees": [99.5, 99.5, 136.8]}, {"atom": "O185", "bonds_angstrom": {"Si152": 1.628, "Ga57": 1.918}, "bond_angles_degrees": [126.6]}]}, "near_atoms_in_HSE06_angstrom": {"start": {"H250": [0.36, 0.94, 1.95], "O185": [0.64, 0.82, 1.01], "O138": [-0.46, -0.5, -0.99], "Si152": [1.64, -0.55, 0.74], "Ga58": [-1.6, 0.64, -0.07], "Ga52": [1.13, 0.02, -2.09], "O129": [2.12, -1.09, -0.75], "Ga57": [0.59, 2.6, -0.3], "O203": [-1.97, 0.24, 1.66], "O235": [0.96, -1.81, 1.49], "O132": [1.8, 1.58, -1.12], "O145": [-1.17, 2.37, -0.46], "Ga53": [-1.1, -2.07, -1.86], "O124": [0.1, -3.32, -0.52], "O246": [2.99, 0.11, 1.36], "Si165": [0.13, -3.19, 1.13], "O91": [0.13, 1.11, -3.23], "O113": [0.8, -1.8, -2.9], "O149": [-3.28, 0.26, -0.71], "O198": [-0.44, 1.45, 3.35], "O189": [-1.35, -3.07, 1.82], "Si171": [-2.01, 1.0, 3.04], "O137": [-2.65, -2.58, -0.85], "O95": [-2.03, -1.02, -3.17]}, "top, those over 0.1 Å from the start": {"H250": [0.0, 0.0, 0.0], "O185": [0.61, 0.6, 0.79], "O138": [-0.61, -0.41, -0.96], "Si152": [1.74, -0.59, 0.8], "Ga58": [-1.87, 0.8, -0.06], "Ga57": [0.6, 2.49, -0.2], "O203": [-2.06, 0.31, 1.65], "O235": [1.1, -1.89, 1.53], "O149": [-3.42, 0.24, -0.75]}, "end, those over 0.1 Å from the start": {"H250": [-0.34, -1.13, -0.11], "O185": [0.52, 0.84, 0.81], "O138": [-0.71, -0.66, -0.86], "Si152": [1.58, -0.4, 0.76], "Ga58": [-1.68, 0.76, 0.09], "Ga52": [1.28, 0.04, -2.19], "O129": [2.02, -1.03, -0.74], "Ga57": [0.61, 2.47, -0.19], "O203": [-2.06, 0.27, 1.76], "O235": [0.89, -1.73, 1.44], "O132": [1.82, 1.62, -1.24], "Ga53": [-1.17, -2.18, -1.98], "O246": [2.94, 0.23, 1.36], "O198": [-0.48, 1.5, 3.47], "Si171": [-2.01, 1.06, 3.13]}}, "run_times": ["r²SCAN relaxation in our DFT code (249 atoms): 51 s on 16 vCPUs (AMD EPYC).", "r²SCAN single point with a search for lower states in our DFT code, 4 runs (249 to 250 atoms): 101 to 377 s each on 16 vCPUs (AMD EPYC, Intel Xeon).", "sketches of the reaction's routes from a model of springs: 3 s on 2 vCPUs (Intel Xeon).", "searches for saddles and their ends with a learned potential, and not DFT (250 atoms): 18 s on one shared H100.", "r²SCAN single point in our DFT code, 2 runs (250 atoms): 39 to 97 s each on 16 vCPUs (AMD EPYC, AMD EPYC 9755).", "r²SCAN relaxation of a reaction's end in our DFT code, 4 runs (250 atoms): 85 to 215 s each on 16 vCPUs (AMD EPYC, AMD EPYC 9755).", "r²SCAN elastic band in our DFT code (250 atoms): 947 s on 16 vCPUs (Intel Xeon 6975P-C).", "HSE06 relaxation in our DFT code (249 atoms): 293 s on 16 vCPUs (AMD EPYC).", "HSE06 single point with a search for lower states in our DFT code (249 atoms): 37 s on one H200.", "HSE06 relaxation of a reaction's end in our DFT code, 2 runs (250 atoms): 477 to 1,240 s each on 16 vCPUs (AMD EPYC 9755, Intel Xeon).", "HSE06 elastic band in our DFT code (250 atoms): 2,890 s on 32 vCPUs (AMD EPYC 9755).", "HSE06 single point with a search for lower states in our DFT code, 3 runs (250 atoms): 647 to 1,664 s each on 32 vCPUs (AMD EPYC, Intel Xeon).", "HISS single point with a search for lower states in our DFT code, 3 runs (250 atoms): 791 to 1,275 s each on 32 vCPUs (AMD EPYC, Intel Xeon).", "HISS single point with a search for lower states in our DFT code (249 atoms): 61 s on one H100.", "r²SCAN displacements of hydrogen in our DFT code, 3 runs (250 atoms): 159 to 533 s each on 16 vCPUs (AMD EPYC, Intel Xeon, Intel Xeon 6975P-C)."]}